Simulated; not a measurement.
{"formula": "Ti3Pd4Al2", "space_group": "C2/m", "property": "magnetic moments under pressure", "method": {"name": "r²SCAN, from cells of slightly less and more volume with the shape and atoms relaxed, at 0 K", "program": "dft", "known_error": "In our tests of r²SCAN on three strongly magnetic metals, the net moment's fall with pressure was within 12% of the measured one in two of them, but three times too small in YFe₂, and in 29 crystals whose d ln m/d ln V was 1 or more, another meta-GGA found no magnetic order in half, and typically differed by a factor of two in the rest."}, "notes": ["The remaining notes are on the crystal's structure and ground state.", "r²SCAN can give a metal moments that are too large, or that the real one lacks, and can choose the wrong order."], "caution": "The crystal's structure or ground state is in some doubt; see the notes after the results.", "structure": {"cell": {"a": 7.873, "b": 4.232, "c": 8.234, "beta": 95.33}, "sites": [["Ti", "2a", 0, 0, 0], ["Ti", "4i", 0.3256, 0, 0.4322], ["Pd", "4i", 0.0057, 0, 0.6725], ["Pd", "4i", 0.337, 0, 0.0974], ["Al", "4i", 0.3366, 0, 0.7778]], "relaxed_in": "r²SCAN", "starting_structure": "a calculated one from the Alexandria database"}, "values": {"log_moment_slope_with_log_volume": 1.39, "hydrostatic_bulk_modulus_GPa": 157}, "ground_state": {"method": "r²SCAN", "program": "dft", "energy_above_hull_meV_per_atom": 10, "magnetic_order": "antiferromagnetic"}, "notes_on_the_results": {"notes": ["With 2% less and more volume (steps of 0.02 in ln V), and the shape and atoms relaxed, in the same magnetic order, the pressure changes by +3.28 and −2.99 GPa, which is a bulk modulus of 157 GPa. Each 1% of volume changes a by 0.24%, b by 0.43% and c by 0.32%, and the angles too.", "The integral of the spin density's size, which is 0.22 μB per atom, changes by −2.72% when squeezed and by +2.84% when stretched, so d ln m/d ln V is 1.39.", "The remaining notes are on the crystal's structure and ground state.", "Against the structure on which the magnetic orders were first compared, the lowest one's relaxation strains the crystal by up to 5.3% and shifts atoms by up to 0.05 Å."]}, "run_times": {"this_property": ["r²SCAN relaxation in a fixed cell, 11 runs (18 atoms, 336 k-points, spin-polarised): from 2.4 min (2 steps) to 4.2 min (4 steps) on 16 vCPUs (AMD EPYC), summing to 36 min."]}}